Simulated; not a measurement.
{"formula": "K4PbSi2Se6", "space_group": "C2", "property": "relaxed structure and formation energy", "method": {"name": "r²SCAN+rVV10", "program": "our DFT code"}, "notes": ["A learned potential took the relaxation's first steps, and DFT finished it. No distortion of lower symmetry was looked for, except any that an order of spins or orbitals brings, so the crystal may be unstable against one.", "The values with spin–orbit coupling rest on a further run, with no atom moved. All the others leave it out. In our tests on six compounds, our DFT code and VASP differed by 0.01 eV per atom on average in the coupling's effect on the formation energy.", "The hull is built from a list of measured and predicted phases of these elements, in the same method. Most of those were relaxed by a learned potential and then loosely by DFT, which in a few left the potential's cell as it was.", "Without spin–orbit coupling, which lowers free atoms of Tl, Pb, Bi and Po, the cohesive energy is too high.", "A label such as K1 counts that element's sites, in the structure's order.", "The formation energy is relative to bcc K, fcc Pb, diamond Si and trigonal Se.", "Our list of phases has no other structure of this formula, so none was compared.", "The gap in r²SCAN+rVV10 is typically 20 to 30% too narrow, by our tests.", "With spin–orbit coupling a gap in r²SCAN+rVV10 is usually too narrow, so it needn't be nearer the real one than the gap without."], "structure": {"cell": {"a": 7.379, "b": 12.668, "c": 8.493, "beta": 106.64}, "sites": [["K", "2a", 0, 0, 0], ["K", "2a", 0, 0.3093, 0], ["K", "2a", 0, 0.6723, 0], ["K", "2b", 0, 0.1578, 0.5], ["Pb", "2b", 0, 0.8287, 0.5], ["Si", "4c", 0.0469, 0.4924, 0.6441], ["Se", "4c", 0.2114, 0.6465, 0.7255], ["Se", "4c", 0.2163, 0.4843, 0.2649], ["Se", "4c", 0.2374, 0.3481, 0.7295]], "relaxed_in": "r²SCAN+rVV10", "before_relaxation": {"source": "a calculated one from the Open Quantum Materials Database", "space_group": "C2", "cell": {"a": 7.491, "b": 12.908, "c": 8.655, "beta": 106.95}, "sites": [["K", "2a", 0, 0, 0], ["K", "2a", 0, 0.3149, 0], ["K", "2a", 0, 0.6709, 0], ["K", "2b", 0, 0.1598, 0.5], ["Pb", "2b", 0, 0.8297, 0.5], ["Si", "4c", 0.0468, 0.4942, 0.6427], ["Se", "4c", 0.2087, 0.6473, 0.7262], ["Se", "4c", 0.2162, 0.4843, 0.2697], ["Se", "4c", 0.2379, 0.3515, 0.7271]]}}, "values": {"formation_energy_eV_per_atom": -1.086, "energy_above_hull_meV_per_atom": 0, "cohesive_energy_eV_per_atom": 3.6, "band_gap_eV": 2.44, "gap_is_direct": true, "least_direct_gap_eV": 2.44, "density_g_per_cm3": 3.9, "volume_Å3_per_atom": 29.26, "magnetic_order": "none", "formation_energy_with_spin_orbit_eV_per_atom": -1.068, "band_gap_with_spin_orbit_eV": 2.11, "least_direct_gap_with_spin_orbit_eV": 2.22, "dimensions_of_bonding": 3, "is_polar": true, "nearest_neighbours_Å": {"Si–Se": 2.29, "Pb–Se": 3.12, "K–Se": 3.17}, "neighbours": {"K1, K2 and K3": "6 Se at 3.17 to 3.49 Å [KSe₆ octahedron, angles 71 to 110°]", "K4": "6 Se (2 at 3.25, 2 at 3.27 and 2 at 3.29 Å) [KSe₆ octahedron, angles 85 to 96°]", "Pb": "6 Se (2 at 3.12, 2 at 3.13 and 2 at 3.14 Å) [PbSe₆ octahedron, angles 84 to 102°]", "Si": "3 Se (2 at 2.29 and 1 at 2.30 Å) and 1 Si at 2.34 Å [SiSe₃, with angles of 111°]", "Se1, Se2 and Se3": "1 Si at 2.29 to 2.30 Å, 1 Pb at 3.12 to 3.14 Å and 4 K at 3.17 to 3.49 Å"}, "shortest_distances_of_other_pairs_Å": {"K–Si": 3.81, "K–K": 3.92}, "lowest_mixture_of_other_formulas": [{"formula": "K2SiSe3", "space_group": "P-1", "share_of_atoms": 0.462, "formation_energy_eV_per_atom": -1.129, "structure_is_by_analogy": true}, {"formula": "K3SiSe3", "space_group": "C2/m", "share_of_atoms": 0.359, "formation_energy_eV_per_atom": -1.243, "structure_is_by_analogy": true}, {"formula": "PbSe", "space_group": "Fm-3m", "share_of_atoms": 0.154, "formation_energy_eV_per_atom": -0.669, "structure_is_from": "the Materials Project"}, {"formula": "Si", "share_of_atoms": 0.026}], "energy_above_that_mixture_meV_per_atom": -16}, "notes_on_the_results": {"notes": ["Through its 6 Se, Pb shares corners with 6 Si. Through its 3 Se, Si shares corners with 3 Pb. That count leaves out K.", "The relaxed crystal is itself among the listed phases, one from OQMD.", "No moments survive from a start with parallel spins.", "The band gap is direct, at the zone-boundary point k = (0, 0, 0.5). Here k is in the reciprocal axes of the conventional cell."], "on_the_method": {"known_error": "On compounds with a large volume per atom in our tests, it missed measured formation enthalpies by 0.06 eV per atom and volumes by 1.7% on average. Its competing phases and elements may have used any of our builds. Put on one zero, their energies agreed within 0.13 meV per atom in nine of ten, but about one magnetic run in fifty ended in another state."}}, "run_times": {"relaxation_and_ground_state": ["The learned potential PET-MAD, first guess at the structure, which DFT may not use (13 atoms): 10 s on 4 vCPUs (AMD EPYC).", "Our DFT code, r²SCAN+rVV10 single point, 2 runs (13 atoms): 10 s (18 k-points) and 35 s (3×3×3 k-mesh, spin-polarised) on 4 vCPUs (Intel Xeon).", "Our DFT code, r²SCAN+rVV10 relaxation, 2 runs (13 atoms): 11 s (3×3×3 k-mesh, 7 steps) and 13 s (100 k-points, 2 steps) on 16 vCPUs (Intel Xeon).", "Our DFT code, r²SCAN+rVV10 single point with band energies, 2 runs (13 atoms, 24 k-points): 8 s (bands at 76 k-points) and 9 s (bands at 33 k-points) on 16 vCPUs.", "Our DFT code, r²SCAN+rVV10+SOC single point with band energies, 2 runs (13 atoms, 18 k-points): 9 s (bands at 12 k-points) and 18 s (with a search for the band edges over many further k-points) on 16 vCPUs.", "Together these used 22 vCPU-minutes."]}}